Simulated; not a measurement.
{"formula": "Sr2SiS4", "space_group": "P2_1/m", "property": "effective masses", "method": {"name": "r²SCAN without spin–orbit coupling or phonons, as the bare bands' conductivity masses, averaged over each edge's carriers at 300 K", "program": "The DFT code and BoltzTraP2 26.3.1", "known_error": "In our tests against HSE06 with spin–orbit coupling, r²SCAN's mean masses were 8% off for the electrons of 12 semiconductors and 13% off for the holes of nine, which were mostly too light."}, "notes": ["A carrier's mass is the harmonic mean over directions.", "The distance to the next band is the least at one k-point, among the states within 0.1 eV of the edge.", "Coordinates of k are in the reciprocal axes of the conventional cell.", "The remaining notes are on the crystal's structure and ground state.", "The gap in r²SCAN is typically 20 to 30% too narrow, by our tests."], "caution": "The crystal's structure or ground state is in some doubt; see the notes after the results.", "structure": {"cell": {"a": 6.605, "b": 6.658, "c": 8.256, "beta": 108.23}, "sites": [["Sr", "2e", 0.2163, 0.25, 0.0485], ["Sr", "2e", 0.2749, 0.25, 0.5706], ["Si", "2e", 0.7787, 0.25, 0.2031], ["S", "2e", 0.583, 0.25, 0.3647], ["S", "2e", 0.6129, 0.25, 0.938], ["S", "4f", 0.0103, 0.5016, 0.7373]], "relaxed_in": "r²SCAN", "starting_structure": "a calculated one from the Materials Project"}, "values": {"electron_mass_mₑ": 0.89, "electron_masses_by_direction_mₑ": {"at 7° from the normal to the ab plane": 0.58, "along b": 1.0, "at 7° from a": 1.6}, "electron_density_of_states_mass_mₑ": 1.0, "effective_density_of_conduction_states_at_300_K_per_cm3": 2.5e+19, "conduction_bottom_at": "zone-boundary point k = (0.5, 0, 0)", "distance_to_the_next_conduction_band_eV": 0.37, "hole_mass_mₑ": 1.3, "hole_masses_by_direction_mₑ": {"along b": 0.57, "at 30° from the normal to the ab plane": 2.2, "at 30° from a": 22}, "hole_density_of_states_mass_mₑ": 2.2, "effective_density_of_valence_states_at_300_K_per_cm3": 8.4e+19, "valence_top_at": "Γ", "distance_to_the_next_valence_band_eV": 0.09}, "ground_state": {"method": "r²SCAN", "program": "dft", "energy_above_hull_meV_per_atom": 0, "magnetic_order": "none"}, "notes_on_the_results": {"notes": ["The remaining notes are on the crystal's structure and ground state.", "Learned potentials relaxed some other structures of this formula and put them higher, and DFT didn't calculate them, so one may still be lower."]}, "run_times": {"this_property": ["r²SCAN single point with band energies, 5 runs (14 atoms, 24 k-points): from 4 s (bands at 53 k-points) to 20 s (bands at 320 k-points) on 16 vCPUs (AMD EPYC), summing to 67 s.", "BoltzTraP2, band interpolation and Boltzmann transport (14 atoms, 6 bands, 521 irreducible k-points): 8 s on 4 vCPUs (Intel Xeon).", "Together these used 18 vCPU-minutes."]}}